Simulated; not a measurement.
{"formula": "Rb2ZnNiF6", "space_group": "Fm-3m", "property": "orbital make-up of the electronic states", "method": {"name": "r²SCAN+U (U = 2.4 eV on Ni), with Löwdin's projections of the states", "program": "our DFT code", "known_error": "In our tests on eleven compounds of Cr to Ni, VASP's U, which acts on other orbitals than our DFT code's, gave the d states 1 to 9 points more of the valence edge, in one made the lowest empty state another band's, and moved the d states' centre up by up to 0.4 eV and the anion's p down by up to 0.6 in the five where those were compared, while another choice of orbitals often changes a share by 10 to 60% of itself."}, "notes": ["Our DFT code projects the states on free atoms' orbitals, made orthogonal by Löwdin's method, and our own script averages over energy, so counts and shares are approximate.", "A shell's centre is the mean energy of the middle 80% of its filled states, over all its element's atoms, and its marks are the means around their 10% and 90% points. Its count includes its share of the bonds, so a formally empty shell has one too.", "What a shell has below the lowest energy that is counted, as in the 2s bands of N, O and F, is left out, so its count can be short.", "In our tests against measurement (in arXiv:1505.05245 and arXiv:2007.11150), r²SCAN put the d states of Zn and Cd 1.6 to 3.2 eV too high.", "Energies are from the valence-band top, and states are counted down to −12 eV, or −17 for Rb 4p and Zn 3d. A shell may have gaps between its marks, so its centre is a mean and needn't be a level. Weight in a distant band can pull a mark far out, and the centre too.", "The U lowers the filled states of the shell that it acts on and raises the empty ones, so these figures depend on its size.", "The shares of the highest filled and the lowest empty state are means over any states that are degenerate with them. Those within 0.3 eV can differ, since a flatter band nearby can outweigh that state.", "The rest of the states lies in shells that aren't named, such as most elements' outer s, or in no orbital, as between the atoms. Most metals' empty p shells aren't projected on, so their neighbours' counts and shares take in part of that weight.", "These states are calculated without spin–orbit coupling, which would split Rb 4p.", "The remaining notes are on the crystal's structure and ground state.", "In our tests on five chlorides and bromides, the gap in r²SCAN with a U was up to 1.5 eV too narrow. We have tested no fluoride, whose gap may be several eV too narrow.", "r²SCAN+U can choose the wrong magnetic order, or give one to a crystal that really has none."], "caution": "The crystal's structure or ground state is in some doubt; see the notes after the results.", "values": {"filled_shells": {"Rb 4p": {"electrons_per_atom": 6.0, "centre_eV": -7.71, "lower_mark_eV": -7.9, "upper_mark_eV": -6.8}, "Zn 3d": {"electrons_per_atom": 10.0, "centre_eV": -3.56, "lower_mark_eV": -4.9, "upper_mark_eV": -1.6}, "Ni 3d": {"electrons_per_atom": 8.1, "centre_eV": -1.94, "lower_mark_eV": -4.6, "upper_mark_eV": -0.6}, "F 2p": {"electrons_per_atom": 5.8, "centre_eV": -2.61, "lower_mark_eV": -4.8, "upper_mark_eV": -1.3}}, "shares_within_0.3_eV_of_the_valence_band_top_percent": {"F 2p": 59, "Ni 3d": 24, "Zn 3d": 16, "the rest": 1}, "shares_within_0.3_eV_of_the_conduction_band_bottom_percent": {"Ni 3d": 86, "F 2p": 7, "the rest": 7}, "shares_of_the_highest_filled_state_percent": {"F 2p": 60, "Ni 3d": 23, "Zn 3d": 16, "the rest": 1}, "shares_of_the_lowest_empty_state_percent": {"Ni 3d": 84, "F 2p": 4, "the rest": 13}}, "structure": {"cell": {"a": 8.18}, "sites": [["Rb", "8c", 0.25, 0.25, 0.25], ["Zn", "4a", 0, 0, 0], ["Ni", "4b", 0.5, 0.5, 0.5], ["F", "24e", 0.251, 0, 0]], "relaxed_in": "r²SCAN+U (U = 2.4 eV on Ni)", "starting_structure": "a calculated one from the Alexandria database"}, "ground_state": {"method": "r²SCAN+U", "program": "our DFT code", "energy_above_hull_meV_per_atom": 2, "magnetic_order": "antiferromagnetic"}, "notes_on_the_results": {"notes": ["The highest energy at which Rb 4p holds most of the states is −7.39 eV, and the next band begins 1.50 eV above that.", "The remaining notes are on the crystal's structure and ground state.", "In rougher runs, whose k-points may differ, another magnetic order lies only 0.9 meV per Ni above the one that is given, and has a gap in r²SCAN+U that is about 0.4 eV wider."]}, "run_times": {"this_property": ["Our DFT code, r²SCAN+U single point with density of states (20 atoms, 75 k-points, 700-point k-mesh for the density of states, spin-polarised): 68 s on 16 vCPUs (Intel Xeon)."]}}